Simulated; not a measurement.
{"formula": "TbCrTeO6", "space_group": "P-31c", "property": "surface energy and band edges", "of": {"face": "(1 0 -1 0)", "termination": "Cr (out of CrTe), with half a plane of O at 0.15 Å, half a plane of O at 1.37 Å, Te (out of CrTe) at 1.48 Å and Tb2O4 at 2.96 Å beneath it as cut"}, "method": {"name": "r²SCAN+U (U = 1 eV on Cr) on a slab, with HSE06 for the band edges that are marked so", "program": "our DFT code", "known_error": "Magnets with a gap are untested, and on ten faces of other crystals ionisation energies were on average 0.8 eV too low in r²SCAN and 0.4 eV off in HSE06, and up to 1.7 and 1.1 too low. No slab in those tests had a U."}, "notes": ["The slab was started in the crystal's magnetic order, and no other was tried at the face.", "The band edges are the crystal's own, and leave out the face's states in the gap.", "The moments are sizes, for each element's outermost atoms, however deep those lie. Each is within a sphere whose radius is about 0.4 of its atom's shortest bond, so a change in that bond at the face changes the value by that alone.", "The cut isn't flat, but goes round some atoms.", "The cut breaks 8.0 Cr–O (1.99 Å) and 8.0 Tb–O (2.31 Å) bonds per nm², for the two new faces together.", "With a U, the d or f electrons at a face may have several states, and no other was sought.", "The band edges leave out the 4f levels of Tb, which may really lie in the gap and set the ionisation energy or the affinity.", "The slab is bare and stoichiometric. A learned potential (PET-OMat) chose its cut and starting positions, from which r²SCAN+U relaxed it, with its middle held. A reconstruction may have been missed.", "The values leave out spin–orbit coupling.", "The remaining notes are on the crystal's structure and ground state.", "Tb is calculated as trivalent, with its 4f electrons held in the core, so their moment and levels are left out. Its PAW file is pslibrary's, regenerated with an added f projector that was set by agreement with VASP.", "Tb's filled 4f level can really lie above the anions' bands, and narrow the gap greatly.", "In our tests on oxides, the gap in r²SCAN with a U missed measured ones by 0.5 eV on average, and was about as often too wide as too narrow.", "The ground state's values with spin–orbit coupling are our DFT code's without it, plus the changes that VASP finds in r²SCAN+U, since our DFT code can't add it with our PAW files that hold 4f electrons in the core.", "r²SCAN+U can choose the wrong magnetic order, or give one to a crystal that really has none."], "caution": "The crystal's structure or ground state is in some doubt; see the notes after the results.", "values": {"surface_energy_J_per_m2": 1.5, "ionisation_energy_eV": 5.89, "electron_affinity_eV": 2.69, "ionisation_energy_hse06_eV": 6.76, "electron_affinity_hse06_eV": 2.27, "gap_at_face_eV": 2.08, "filled_surface_states_above_valence_top_eV": 0.13, "empty_surface_states_below_conduction_bottom_eV": 0.98, "tensile_surface_stress_averaged_over_directions_N_per_m": -0.3, "outer_atoms_move_out_from_slab_middle_A": {"Cr": -0.25}, "moment_within_spheres_of_topmost_atoms_μB": {"Cr": 2.29}, "their_moment_within_spheres_in_the_crystal_μB": {"Cr": 2.43}}, "structure": {"cell": {"a": 5.125, "c": 9.782}, "sites": [["Tb", "2b", 0, 0, 0], ["Cr", "2c", "1/3", "2/3", 0.25], ["Te", "2d", "2/3", "1/3", 0.25], ["O", "12i", 0.009, 0.3665, 0.6407]], "relaxed_in": "r²SCAN+U (U = 1 eV on Cr)", "starting_structure": "a calculated one from the Materials Project", "slab": {"atoms": 108, "thickness_A": 26.6, "surface_cell": {"a": 5.13, "b": 9.78, "gamma": 90.0}}}, "ground_state": {"method": "r²SCAN+U", "program": "our DFT code", "energy_above_hull_meV_per_atom": 0, "magnetic_order_without_4f_moments": "antiferromagnetic"}, "notes_on_the_results": {"notes": ["The remaining notes are on the crystal's structure and ground state.", "Learned potentials relaxed some other structures of this formula and put them higher, and DFT didn't calculate them, so one may still be lower."]}, "run_times": {"this_property": ["The learned potential PET-OMat, first guess at the structure, which DFT may not use (36 atoms): 18 s on 4 vCPUs (Intel Xeon).", "The learned potential PET-OMat, screening and relaxations of candidate slabs, 4 runs: from 2.1 min (at most 96 atoms, 1 face) to 15 min (at most 200 atoms, 8 faces) on 16 vCPUs (AMD EPYC), summing to 25 min.", "Our DFT code, r²SCAN+U relaxation in a fixed cell, 6 runs (spin-polarised, cell with vacuum): from 88 s (72 atoms, 8 k-points, 5 steps) to 3.5 min (108 atoms, 10 k-points, 6 steps) on 16 vCPUs (AMD EPYC), summing to 12 min.", "Our DFT code, r²SCAN+U single point, 12 runs (spin-polarised): from 18 s (36 atoms, 36 k-points) to 3.7 min (108 atoms, 18 k-points, cell with vacuum) on 16 vCPUs, summing to 17 min.", "Our DFT code, r²SCAN+U single point with band energies, 5 runs (spin-polarised): from 13 s (36 atoms, 18 k-points, bands at 1 k-point) to 6.2 min (108 atoms, 18 k-points, bands at 22 k-points, cell with vacuum) on 16 vCPUs (AMD EPYC), summing to 14 min.", "Our DFT code, HSE06 single point with band energies (36 atoms, 18 k-points, bands at 3 k-points, spin-polarised): 15 min on 16 vCPUs (AMD EPYC).", "Our DFT code, HSE06 single point, 2 runs (72 atoms, spin-polarised, cell with vacuum): 80 min (6 k-points) and 1.9 h (8 k-points) on 32 vCPUs (Intel Xeon).", "Our DFT code, HSE06 single point, unfinished (72 atoms, 6 k-points, spin-polarised, cell with vacuum): 5.0 h on 16 vCPUs (AMD EPYC).", "Together these used 205 vCPU-hours.", "These runs were for 3 cuts of its faces together."]}}